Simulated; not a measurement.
{"formula": "K2TeSe2", "space_group": "Cmc2_1", "property": "band gap", "method": {"name": "HSE06, without phonons or spin–orbit coupling, but for the values that name the coupling", "program": "dft", "known_error": "In our tests on 150 semiconductors to which it gave 1 to 4 eV, HSE06 missed the measured gap by 0.3 eV on average, and was up to about 1 eV too narrow in ionic ones."}, "notes": ["HSE06's band edges were sought on its k-mesh, at points where the ground state's bands lie at or near their edges, and where its own levels pointed to a narrower gap. So a place that symmetry doesn't fix is usually taken from those bands, and is only rough.", "The change that spin–orbit coupling makes to the gap is from HSE06 made self-consistent with it.", "Coordinates of k are in the reciprocal axes of the conventional cell."], "structure": {"cell": {"a": 7.807, "b": 10.419, "c": 7.697}, "sites": [["K", "4a", 0, 0.0802, 0], ["K", "4a", 0, 0.3983, 0.1975], ["Te", "4a", 0, 0.2773, 0.6326], ["Se", "8b", 0.2519, 0.1556, 0.3388]], "relaxed_in": "r²SCAN+rVV10", "starting_structure": "a calculated one, made by putting other elements into a structure from the Materials Project or the Crystallography Open Database and relaxing it with the learned potential PET-OMat"}, "values": {"band_gap_eV": 1.28, "gap_type": "indirect", "valence_top_at": "near k = (0, 1, 0.22)", "conduction_bottom_at": "near k = (0, 0.31, 0)", "least_direct_gap_eV": 1.47, "least_direct_gap_at": "zone-boundary point k = (0, 1, 0)", "band_gap_with_spin_orbit_eV": 1.24, "least_direct_gap_with_spin_orbit_eV": 1.39}, "ground_state": {"method": "r²SCAN+rVV10", "program": "dft", "energy_above_hull_meV_per_atom": 0, "band_gap_eV": 0.88, "band_gap_with_spin_orbit_eV": 0.84, "magnetic_order": "none"}, "run_times": {"this_property": ["HSE06 single point with band energies, 2 runs (10 atoms): 16 s (3×3×3 k-mesh, bands at 3 k-points) and 65 s (48 k-points, bands at 5 k-points) on 16 vCPUs (AMD EPYC).", "HSE06+SOC single point with band energies (10 atoms, 3×3×3 k-mesh, bands at 3 k-points): 2.4 min on 32 vCPUs (Intel Xeon).", "Together these used 99 vCPU-minutes."]}}